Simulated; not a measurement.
{"formula": "NdMoO4Br", "space_group": "P-1", "property": "point defect", "of": {"defect": "Br vacancy", "site": ["Br", "2i", 0.2449, 0.0338, 0.4827]}, "method": {"name": "HSE06 supercell at one k-point, with the atoms held where r²SCAN left them after a search in PBEsol, and corrected for its size", "program": "VASP 6.6.1, with our DFT code for the band gap and the permittivities, and pydefect 0.10.1 for the correction", "known_error": "Seven anion vacancies' levels were 0.5 eV from measured ones on average."}, "notes": ["In such a compound of Mo, HSE06's gap may be too wide as well as too narrow, and the levels' depths err with it.", "The remaining notes are on the crystal's structure and ground state.", "Nd is calculated as trivalent, with its 4f electrons held in the core, so their moment and levels are left out. Its PAW file is pslibrary's, regenerated with an added f projector that was set by agreement with VASP.", "The gap in r²SCAN is usually too narrow, but the 4f levels that are left out, above all Pr's and Tb's, can really lie inside a wide gap, and make the real one narrower still."], "caution": "Some of these results are doubtful; see the notes after them.", "structure": {"cell": {"a": 6.975, "b": 7.435, "c": 11.295, "alpha": 106.49, "beta": 106.85, "gamma": 92.25}, "sites": [["Nd", "2i", 0.1032, 0.3577, 0.2319], ["Nd", "2i", 0.1428, 0.1256, 0.731], ["Mo", "2i", 0.2343, 0.8191, 0.1341], ["Mo", "2i", 0.2745, 0.5895, 0.6314], ["O", "2i", 0.109, 0.021, 0.1794], ["O", "2i", 0.1246, 0.6628, 0.1994], ["O", "2i", 0.1635, 0.7932, 0.6972], ["O", "2i", 0.1761, 0.7326, 0.9652], ["O", "2i", 0.1815, 0.509, 0.4612], ["O", "2i", 0.19, 0.4295, 0.7025], ["O", "2i", 0.4629, 0.3683, 0.3218], ["O", "2i", 0.4957, 0.8685, 0.2066], ["Br", "2i", 0.2449, 0.0338, 0.4827], ["Br", "2i", 0.3056, 0.288, 0.0196]], "relaxed_in": "r²SCAN", "starting_structure": "a calculated one from the Materials Project"}, "values": {"host_band_gap_eV": 3.06, "stable_charges": [1, 0], "further_charges_may_be_stable": true, "transition_levels": [{"charges": "+1/0", "above_valence_band_eV": null, "below_conduction_band_eV": null}]}, "ground_state": {"method": "r²SCAN", "program": "our DFT code", "energy_above_hull_meV_per_atom": 0, "magnetic_order_without_4f_moments": "none"}, "notes_on_the_results": {"notes": ["Charges from +1 to −1 were calculated, in a supercell of 56 atoms whose images lie 10.0 Å apart. There, at one mean-value k-point, away from Γ, VASP relaxed six defect structures with PBEsol, and then, with r²SCAN, the best at each charge that the defect held. A relaxation stops, often at its first step in the second functional, once it is predicted to gain under 4 meV more in the first or 8 meV in the second, and that gain is counted. One that runs out of steps may have up to 50 meV left. The size correction (after Kumagai and Oba) uses a static permittivity of 8.5 to 10.4 by axis. Of two sites it is on the one that is lowest at a charge of +1, by 0.13 eV in PBEsol. Its other charges were started only there, and on another site its levels may differ.", "VASP then ran HSE06 on two of the defect's structures and on the perfect cell, with the atoms held. Those are the states that were stable in r²SCAN or might become so, and the hybrid hasn't tested any other charge. The valence-band top is the perfect cell's highest level, moved by r²SCAN's step from its k-point to the true top, and the gap of 3.1 eV is HSE06's by our DFT code. The 4f electrons of Nd are held in the core, so any band edge, level or trapping that they would bring is left out.", "As the Fermi level rises through the gap, the defect's charge goes from +1 to 0. (+1/0) isn't settled: at a charge of 0, the study in r²SCAN, with self-interaction taken out, traps its electron, and the hybrid binds it less than that study does, and by under 0.6 eV if at all, on a structure from that study. It isn't known whether the defect can turn negative.", "Counting from the valence-band top, the study from r²SCAN's energies, in the same gap, has (+1/0) at 1.95 eV. That study's energy at a charge of 0 isn't plain r²SCAN's, whose self-interaction tends to spread a carrier. The trapped electron's energy is taken from its orbital, as calculated in the same structure without that carrier.", "At a charge of +1, its 2 nearest Nd (at first 2.99 Å away) move about 0.25 Å outwards, its 6 nearest O (at first 3.25 to 3.55 Å away) move about 0.05 Å inwards, and its 2 nearest Br (at first 3.54 to 3.58 Å away) move by 0.2 to 0.5 Å inwards.", "With self-interaction taken out, the study in r²SCAN traps an electron 1.12 eV from the conduction-band bottom, at a charge of 0. Methods can differ by half an eV or more on such a carrier, even on one structure.", "These further numbers aren't settled. A state at a charge of 0 isn't counted, since a carrier is bound less than in r²SCAN with its self-interaction taken out. If it is counted, then by HSE06's own states, at +1 and 0, (+1/0) lies 0.60 eV below the conduction-band bottom.", "No starting structure put a second electron into the first one's distortion, so a state with two may lie lower than any here, which would deepen its level or add one.", "Another form of this crystal is 2 meV per atom lower, so this one may be unstable to a distortion that this supercell can't hold."]}, "run_times": {"this_property": ["Our DFT code, r²SCAN single point (28 atoms, 24 k-points): 8 s on 16 vCPUs (AMD EPYC).", "Our DFT code, HSE06 single point with band energies (28 atoms, 24 k-points, bands at 3 k-points): 5.3 min on 32 vCPUs (Intel Xeon).", "Our DFT code, r²SCAN single point with band energies (28 atoms, 48 k-points, bands at 4 k-points): 14 s on 16 vCPUs (AMD EPYC).", "Our DFT code, r²SCAN DFPT Γ-point phonons, permittivity and Born charges with their ground state (28 atoms, 36 k-points, 144-point k-mesh for the field's response in a reduced basis): 98 min on 16 vCPUs (AMD EPYC).", "pydefect, finite-size charge corrections, 14 runs: 2 to 4 s each on 4 vCPUs, summing to 33 s.", "Its runs, timed or not, include those on the perfect crystal, and the semilocal search for the defect's structures."]}}